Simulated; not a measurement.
{"film": "amorphous In–Ga–Zn oxide (In:Ga:Zn = 2:3:1)", "defect": "an oxygen vacancy", "method": "Plane-wave PAW DFT in VASP 6.6.1, with the potentials In_d, Ga_d_GW, Zn, O and H, at 450 eV, in a periodic amorphous cell of about 72 metal atoms, made self-consistent at the one k-point (¼, ¼, ¼). Each run begins with a rough one in PBEsol, which in a charged cell gives a BRMIX warning, as it starts from neutral atoms. Every run is a single point at a structure that r²SCAN relaxed in our DFT code, in a cell that a learned potential had quenched. A defect's structure is a minimum from a search about one site. It needn't be the lowest there, nor its charge the stable one. The cell has one defect for about 100 O, and a uniform background cancels any charge. Its O are matched to the perfect film's by the least movement, which also names any vacant site, and a distance from the defect is from the nearest of that site and its H. r²SCAN and LAK are meta-GGAs, and HSE06 is a screened hybrid. A quadrupole coupling, as NMR sees it, is C_Q = eQV_zz/h, where V_zz is the largest principal value in size of the electric field gradient at the nucleus, with the atoms at rest and no spin. η is that tensor's asymmetry, from 0 to 1, and near 1 the sign of C_Q means little. Q is 2.85783 for ²H, −25.58 for ¹⁷O, 772 for ¹¹⁵In, 107 for ⁷¹Ga and 122 for ⁶⁷Zn, in mb (Pyykkö, Mol. Phys. 116, 1328, 2018), the last good to 8%. The cores are frozen, so their polarisation is left out. The atoms described are any H, any hydroxyl's O, the nearest metal to any H on metal and, where electrons are trapped, the nearby metal or pair of metals whose spheres gain most s electrons in r²SCAN. Beside an H, those must also match the metals that hold the electrons in our DFT code. If that leaves no O or no metal, the most changed one is added, which is that within 4 Å whose 1s level the defect moves most, up or down. In, Ga and Zn count as bonded to O within 2.65, 2.35 and 2.5 Å, and to H within 2.45, 2.2 and 2.25, and H to O within 1.3.", "film's_making": "The film is modelled by 8 cubic, periodic and stoichiometric cells of 174 atoms, with no surface and no hydrogen of their own. A learned potential cooled each from a melt, at 10 K/ps from 1,900 to 700 K, at no pressure. r²SCAN relaxed the cells to zero pressure, though a cube keeps a shear stress of about 1 GPa, and aged them: it put a vacancy (neutral, and +2) or a proton at each O, or a hydride beside each metal atom, relaxed, undid that and relaxed again, and kept any form that was over 0.04 eV lower with no O–O or metal–metal bond. A wider search can still find lower ones. A sputtered or ALD film isn't made so, and its structure may differ.", "known_errors": "Against PySCF's r²SCAN with all electrons in 11 small molecules, the gradients at In, Ga and Zn were on average 10 to 12% too small with the usual potentials, and 2 to 4% with semicore ones, which free the next s and p shells. With either they were about 4% too small at O, and 3% too large at H. In four cells of amorphous InGaZnO₄, semicore potentials raised In's by 10%, Ga's by 9% and Zn's by 4%. No value here is corrected for that. In five defects' cells with the usual potentials, a cutoff of 600 eV or four k-points moved an element's in r²SCAN by under 1% on average. No larger cell was tried, and no second code has repeated a film.", "lab_check": "Against seven measured couplings of Zn, Ga and O in crystalline oxides and hydroxides, r²SCAN's median miss was 20%, which misses our bar of 15%, LAK's 20% and HSE06's 18%. r²SCAN's were 20 to 26% too small at three Ga, 43% at the one Zn, and up to 17% too large at three O. With semicore potentials, which we tried afterwards, its median miss was 18%. We found none at In or H, or in a film.", "series": "Quadrupole couplings: oxygen vacancies in amorphous In–Ga–Zn oxide (In:Ga:Zn = 2:3:1)", "cell": {"name": "cell 1, site 82", "atoms_with_no_defect": "In24 Ga36 Zn12 O102", "side_Å": 13.03, "film's_density_g/cm³": 5.81}, "charge": "0", "metals_about_the_vacant_site_in_the_perfect_film": "In2GaZn", "atoms_within_4_Å_of_the_defect_or_described_below,_by_their_numbers_in_this_cell,_xyz_in_Å": "the vacant site: 0.00 0.00 0.00; Ga 30: 0.79 0.31 1.30; In 14: -1.66 -0.45 0.31; O 101: 1.93 -0.01 -0.20; Zn 63: 1.11 -1.70 -0.65; O 108: -1.37 -0.03 -1.79; In 23: -0.10 1.57 -1.98; O 102: -1.05 -2.56 -0.26; O 96: -1.40 2.57 -0.31; O 88: 0.98 2.03 1.93; O 123: -1.92 -0.10 2.50; O 90: 1.19 -0.88 2.79; O 89: 1.31 2.81 -1.19; O 83: 0.77 -2.50 -2.35; In 1: 0.24 3.48 0.60; O 167: -3.65 0.41 0.16; O 105: 2.02 -3.19 0.30; O 136: 0.80 0.68 -3.72; Ga 49: -2.28 -0.78 -3.16", "about_this_form": ["In r²SCAN this form's highest filled level lies 0.3 to 0.7 eV under the conduction edge. "], "nuclei": [{"nucleus": "¹⁷O of atom 101", "is": "the most changed O within 4 Å", "neighbours_(and_how_many_O_each_metal_has)": "Ga at 1.90 Å (3 O), Zn at 1.94 Å (4 O), In at 2.13 Å (5 O)", "from_the_defect_Å": 1.94, "in_the_perfect_film": "Ga at 1.84 Å (4 O), Zn at 2.02 Å (4 O), In at 2.04 Å (5 O)", "moved_from_there_Å": 0.69, "in_the_perfect_film_in_r²SCAN": {"C_Q_MHz": 5.23, "η": 0.45}, "C_Q_MHz": {"r²SCAN": 4.5, "LAK": 4.22, "HSE06": 4.63}, "η": {"r²SCAN": 0.63, "LAK": 0.57, "HSE06": 0.64}}, {"nucleus": "¹¹⁵In of atom 14", "is": "a metal with a share of the trapped electrons", "neighbours": "O at 2.16, 2.17, 2.23 and 2.27 Å; nearest metal Ga at 2.75 Å", "from_the_defect_Å": 1.75, "in_the_perfect_film": "O at 2.10, 2.11, 2.17, 2.18, 2.22 and 2.49 Å; nearest metal Ga at 2.99 Å", "moved_from_there_Å": 0.4, "s_electrons_gained_in_r²SCAN": 0.11, "in_the_perfect_film_in_r²SCAN": {"C_Q_MHz": -183, "η": 0.5}, "C_Q_MHz": {"r²SCAN": 255, "LAK": 257, "HSE06": 267}, "η": {"r²SCAN": 0.31, "LAK": 0.39, "HSE06": 0.35}}, {"nucleus": "⁷¹Ga of atom 30", "is": "a metal with a share of the trapped electrons", "neighbours": "O at 1.85, 1.91 and 1.95 Å; nearest metal In at 2.75 Å", "from_the_defect_Å": 1.55, "in_the_perfect_film": "O at 1.80, 1.84, 1.86 and 1.90 Å; nearest metal Zn at 2.79 Å", "moved_from_there_Å": 0.44, "s_electrons_gained_in_r²SCAN": 0.09, "in_the_perfect_film_in_r²SCAN": {"C_Q_MHz": -19.4, "η": 0.55}, "C_Q_MHz": {"r²SCAN": -14.1, "LAK": -14.8, "HSE06": -14.8}, "η": {"r²SCAN": 0.29, "LAK": 0.28, "HSE06": 0.3}}], "other_atoms_within_4_Å": {"columns": "the atom (and its neighbours), its distance from the defect in Å, C_Q in MHz in the perfect film in r²SCAN, the same here in r²SCAN, LAK and HSE06, and η here in r²SCAN", "rows": ["Zn 63 (4 O) 2.14 30.3 32.1 32.4 32.2 0.62", "O 108 (In2Ga) 2.25 4.12 5.26 4.87 5.46 0.47", "In 23 (5 O, was 6 O) 2.53 -273 -320 -319 -341 0.57", "O 102 (InGa2Zn, was InGa2) 2.78 4.21 3.41 3.17 3.54 0.66", "O 96 (In4) 2.94 -2.35 -2.22 -2.04 -2.38 0.50", "O 88 (InGaZn) 2.97 5.14 4.93 4.56 5.21 0.56", "O 123 (In3Zn) 3.15 2.54 2.42 2.27 2.66 0.47", "O 90 (InGa2) 3.16 5.04 4.75 4.41 4.97 0.58", "O 89 (In3) 3.32 -4.41 -4.81 -4.49 -5.04 0.69", "O 83 (InGaZn) 3.52 5.26 4.97 4.64 5.17 0.76", "In 1 (6 O) 3.54 96 76 75 81 0.87", "O 167 (In2Ga) 3.68 5.65 5.76 5.40 5.99 0.43", "O 105 (In2Zn2) 3.78 -1.96 -1.75 -1.65 -1.87 0.39", "O 136 (In2Ga) 3.86 5.31 5.17 4.80 5.39 0.28", "Ga 49 (4 O) 3.97 14.6 10.6 10.6 11.1 0.62"]}, "run_times": ["r²SCAN ground state, with core levels and field gradients, in VASP, 2 runs (173 to 174 atoms): 530 to 1,014 s each on 16 vCPUs (AMD EPYC, Intel Xeon).", "LAK ground state, with core levels and field gradients, in VASP (173 atoms): 911 s on 16 vCPUs (AMD EPYC).", "HSE06 ground state, with core levels and field gradients, in VASP (173 atoms): 3,550 s on 16 vCPUs (AMD EPYC)."]}